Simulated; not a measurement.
{"formula": "BaB2O4", "space_group": "Imma", "property": "refractive index and optical absorption", "method": {"name": "r²SCAN by independent particles, moved to HSE06's gap, without excitons, local fields, phonons or spin–orbit coupling", "program": "dft", "known_error": "In our tests on 54 crystals with direct gaps over 1.2 eV, it missed the refractive index measured below the gap by 3% on average, while Abbe numbers were about a quarter too high, and absorption near the edge was often only half the measured."}, "notes": ["The onsets share the error of HSE06's gap. In our tests on 19 crystals other than halides to which it gave over 6 eV, HSE06 missed the measured gap, mostly an edge of absorption, by 0.65 eV on average, and was usually too narrow.", "The remaining notes are on the crystal's structure and ground state.", "The gap in r²SCAN is typically 20 to 30% too narrow, by our tests."], "values": {"refractive_index_at_long_wavelengths": 1.72, "electronic_permittivity": 2.94, "refractive_index_at_589_nm": 1.73, "refractive_index_at_589_nm_by_polarisation": {"along a": 1.72, "along b": 1.73, "along c": 1.74}, "birefringence_at_long_wavelengths": 0.019, "birefringence_at_589_nm": 0.019, "abbe_number": 81, "onset_of_direct_absorption_at_1_per_μm_eV": 7.5, "onset_above_band_gap_eV": 0.66, "onset_of_direct_absorption_at_10_per_μm_eV": 7.81, "direct_absorption_at_589_nm_per_μm": 0, "efficiency_of_an_ideal_solar_cell_0.5_μm_thick_by_direct_absorption_percent": 0.0}, "measured": ["Measured on BaB2O4 (β, R3c): refractive index 1.66 (single crystal).", "Measured on BaB2O4 (R3c): refractive index 1.6551 (at 1064 nm, in the basal plane).", "Measured on BaB2O4 (β, R3c): refractive index 1.54 (single crystal, at 1064 nm, along c, 293 K).", "Measured on BaB2O4 (R3c): refractive index 1.67 (single crystal).", "Measured on BaB2O4 (R3c): refractive index 1.5393 (at 1045 nm, along c).", "Measured on Ba(BO2)2 (β, R3c): refractive index 1.67 (single crystal, at 589.3 nm, in the basal plane).", "Measured on BaB2O4 (R3c): refractive index 1.5784 (single crystal, at 351 nm, along c).", "Measured on BaB2O4 (β, R3c): size of the birefringence 0.1126 (single crystal).", "Measured on BaB2O4 (β, R3c): size of the birefringence 0.11.", "Measured on BaB2O4 (beta, R3c): size of the birefringence 0.118."], "structure": {"cell": {"a": 4.722, "b": 10.159, "c": 6.506}, "sites": [["Ba", "4e", 0, 0.25, 0.0349], ["B", "8h", 0, 0.0435, 0.642], ["O", "8g", 0.25, 0.5909, 0.25], ["O", "8h", 0, 0.096, 0.4192]], "relaxed_in": "r²SCAN", "starting_structure": "a calculated one from the Open Quantum Materials Database"}, "ground_state": {"method": "r²SCAN", "program": "dft", "energy_above_hull_meV_per_atom": 35, "magnetic_order": "none"}, "notes_on_the_results": {"notes": ["Every transition is moved up by 1.27 eV, which makes the least direct gap 6.96 eV, as in HSE06. The band gap in HSE06 is 6.84 eV, and without phonons nothing is absorbed between the two.", "The transition across r²SCAN's least direct gap, at Γ, is forbidden or nearly so: its Kane energy 2|p|²/m is under 0.01 eV. The first transition at that point whose mean Kane energy is 1 eV or more lies 0.87 eV higher.", "Direct absorption that is under 1 per μm, but can still matter in a thick piece, begins at the least direct gap of 6.96 eV.", "Some polarisation reaches 1 per μm at 7.40 eV, and at 7.54 eV all of them do, a spread of 0.14 eV. By axis, it is first reached at 7.40 eV along a, 7.49 eV along b and 7.54 eV along c.", "Up to 14 eV, the mean ε₂, smoothed by 0.1 eV, has peaks of 3.1 at 10.7 eV, 3.2 at 12.3 eV and 3.3 at 13.6 eV.", "The remaining notes are on the crystal's structure and ground state.", "The crystal's relaxation began in space group C2/c with 14 atoms in the primitive cell, and ended within 0.03 Å of the higher symmetry of space group Imma.", "The crystal lies 35 meV per atom above another structure of this formula, one from our own calculations in space group P2_1/c.", "Another structure of this formula, a measured one (COD 2015570) in space group R3c, lies 26 meV per atom below the crystal."]}, "run_times": {"this_property": ["HSE06 single point with band energies (14 atoms, 45 k-points, bands at 3 k-points): 10 s on 16 vCPUs (AMD EPYC).", "r²SCAN single point with independent-particle optics (14 atoms, 128 k-points, 90 bands, k·p interpolation between the k-points): 29 s on 4 vCPUs (Intel Xeon).", "r²SCAN single point with independent-particle optics (14 atoms, 128 k-points, 1 k-point for the optics, 37 empty bands): 12 s on 4 vCPUs (Intel Xeon).", "Together these used 5.4 vCPU-minutes."]}}